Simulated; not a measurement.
{"formula": "YMnInTe3", "space_group": "P2_1/m", "property": "refractive index and optical absorption", "method": {"name": "r²SCAN+rVV10 by independent particles, moved to HSE06's gap, without excitons, local fields, phonons or spin–orbit coupling", "program": "dft", "known_error": "We have no test on magnets, and in our tests on 54 other crystals with direct gaps over 1.2 eV, it missed the refractive index measured below the gap by 3% on average."}, "notes": ["In a magnet one shift for all transitions is crude, and those within an ion's own shell, which colour many such crystals, are missing. If p, d or f levels of Te form a band edge, spin–orbit coupling mixes them, which can brighten a weak or forbidden transition, though not one that parity forbids, and can shrink the spread between polarisations.", "Spin–orbit coupling, which is left out, narrows the band gap by an estimated 0.07 eV, and may move the onsets by as much.", "The onsets share the error of HSE06's gap. In our tests on eight chalcogenides of divalent manganese, HSE06 missed the measured gap by 0.3 eV on average, and was about 1 eV too narrow in the one oxide.", "Coordinates of k are in the reciprocal axes of the conventional cell.", "The remaining notes are on the crystal's structure and ground state.", "Without a U, the gap in r²SCAN+rVV10 of a compound with moments on an open d shell can be several times too narrow.", "r²SCAN+rVV10 can choose the wrong magnetic order, or give one to a crystal that really has none."], "caution": "Some of these results are doubtful; see the notes after them.", "values": {"refractive_index_at_long_wavelengths": 3.0, "electronic_permittivity": 9.01, "refractive_index_at_589_nm": 3.73, "refractive_index_at_589_nm_by_polarisation": {"at 34° from a": 3.69, "along b": 3.72, "at 49° from c": 3.78}, "birefringence_at_long_wavelengths": 0.053, "birefringence_at_589_nm": 0.099, "abbe_number": null, "onset_of_direct_absorption_at_1_per_μm_eV": 1.85, "onset_above_band_gap_eV": 0.69, "onset_of_direct_absorption_at_10_per_μm_eV": 2.27, "direct_absorption_at_589_nm_per_μm": 4.6, "efficiency_of_an_ideal_solar_cell_0.5_μm_thick_by_direct_absorption_percent": 15.3}, "structure": {"cell": {"a": 9.341, "b": 4.383, "c": 10.013, "beta": 105.4}, "sites": [["Y", "2e", 0.1683, 0.25, 0.1432], ["Mn", "2e", 0.5778, 0.25, 0.5978], ["In", "2e", 0.6977, 0.25, 0.2142], ["Te", "2e", 0.0525, 0.25, 0.8283], ["Te", "2e", 0.282, 0.25, 0.4725], ["Te", "2e", 0.6048, 0.25, 0.8734]], "relaxed_in": "r²SCAN+rVV10", "starting_structure": "a calculated one from the Open Quantum Materials Database"}, "ground_state": {"method": "r²SCAN+rVV10", "program": "dft", "energy_above_hull_meV_per_atom": 33, "magnetic_order": "antiferromagnetic"}, "notes_on_the_results": {"notes": ["Every transition is moved up by 0.33 eV, which makes the least direct gap 1.58 eV, as in HSE06. The band gap in HSE06 is 1.17 eV, and without phonons nothing is absorbed between the two.", "The transition across r²SCAN+rVV10's least direct gap, at the zone-boundary point k = (0.5, 0, −0.5), is forbidden or nearly so: its Kane energy 2|p|²/m is under 0.01 eV. The first transition at that point whose mean Kane energy is 1 eV or more lies 1.04 eV higher.", "Some polarisation reaches 1 per μm at 1.75 eV, and at 1.90 eV all of them do, a spread of 0.15 eV. The first polarisation lies at 15° from a and the last nearly perpendicular to the ab plane, 83° apart.", "Up to 9 eV, the mean ε₂, smoothed by 0.1 eV, has a peak of 14 at 3.7 eV.", "Light of 589 nm lies above the direct gap, so the index there is the real part of a complex one, which we haven't tested and which can change fast with the wavelength. The mean index rises by 0.2946 from 656 to 486 nm, for an Abbe number of 9.3, which doesn't count, since the crystal absorbs at or near those wavelengths.", "Sunlight (AM1.5G) offers 41.7 mA/cm² above the band gap of 1.17 eV, of which a film 500 nm thick on a mirror, with no reflection at its front, absorbs 19.6 by direct transitions. With only the radiative loss of a perfect absorber with that gap, a film's efficiency would be 15.3%. With so indirect a gap a real film also absorbs with a phonon's help, as silicon does, and could be far more efficient.", "The remaining notes are on the crystal's structure and ground state.", "The crystal's relaxation moved far from the starting structure."]}, "run_times": {"this_property": ["HSE06 single point with band energies (12 atoms, 30 k-points, bands at 6 k-points, spin-polarised): 98 s on 16 vCPUs (Intel Xeon).", "PBEsol+U single point (12 atoms, 8 k-points, spin-polarised): 13 s on 4 vCPUs (Intel Xeon).", "HSE06 single point (12 atoms, 30 k-points, spin-polarised): 63 s on 16 vCPUs (Intel Xeon).", "r²SCAN+rVV10 single point with independent-particle optics (12 atoms, 100 k-points, 50-point k-mesh for the optics, 176 bands, k·p interpolation between the k-points, spin-polarised): 2.0 min on 16 vCPUs (Intel Xeon).", "r²SCAN+rVV10 single point with independent-particle optics (12 atoms, 100 k-points, 1 k-point for the optics, 40 empty bands, spin-polarised): 96 s on 16 vCPUs (Intel Xeon).", "Together these used 1.7 vCPU-hours."]}}